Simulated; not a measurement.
{"formula": "Ba2MgGe2O7", "space_group": "P-42_1m", "property": "shifts of the vibrations at Γ with pressure", "method": {"name": "harmonic modes at Γ, from force constants by perturbation theory in r²SCAN, in cells with 2% less and more volume, with the shape and atoms relaxed", "program": "The DFT code, with our own scripts for the modes and their slopes", "known_error": "In our tests on 14 insulators without moments, half of 62 measured slopes, all under 10 cm⁻¹ per GPa, were met within 0.4, and nine in ten within 1.1."}, "notes": ["A Grüneisen parameter is −d ln ν/d ln V, and a slope is that times the frequency over the bulk modulus, both at zero pressure and 0 K.", "In our tests, two codes' Grüneisen parameters differed by up to 0.15 for lines above 170 cm⁻¹, and mostly by up to 0.4 for those from 90 to 150, and none under 90 was compared. For a line near 90 cm⁻¹ that pressure softens fast, they were −5.9 and −4.4.", "Polar modes are taken at their transverse frequencies.", "The remaining notes are on the crystal's structure and ground state.", "The gap in r²SCAN is typically 20 to 30% too narrow, by our tests."], "values": {"highest_mode_slope_cm-1_per_GPa": 9.2, "highest_mode_gruneisen_parameter": 0.89, "least_gruneisen_parameter_of_modes_from_50_cm-1": 0.23, "modes": [{"frequency_cm-1": 58, "symmetry": "B1", "allowed_in": "Raman", "gruneisen_parameter": 1.9, "slope_cm-1_per_GPa": 1.4, "kinetic_energy_and_motion": "Ba 96%"}, {"frequency_cm-1": 68, "symmetry": "E", "allowed_in": "Raman and infrared", "gruneisen_parameter": 1.9, "slope_cm-1_per_GPa": 1.6, "kinetic_energy_and_motion": "Ba 65%, O 22%"}, {"frequency_cm-1": 87, "symmetry": "A2", "allowed_in": "neither Raman nor infrared", "gruneisen_parameter": 3.5, "slope_cm-1_per_GPa": 3.7, "kinetic_energy_and_motion": "Ba 88%"}, {"frequency_cm-1": 90, "symmetry": "A1", "allowed_in": "Raman", "gruneisen_parameter": 1.8, "slope_cm-1_per_GPa": 2.0, "kinetic_energy_and_motion": "Ba 97%"}, {"frequency_cm-1": 96, "symmetry": "E", "allowed_in": "Raman and infrared", "gruneisen_parameter": 2.0, "slope_cm-1_per_GPa": 2.3, "kinetic_energy_and_motion": "Ba 69%, Ge 18%"}, {"frequency_cm-1": 106, "symmetry": "A1", "allowed_in": "Raman", "gruneisen_parameter": 1.0, "slope_cm-1_per_GPa": 1.3, "kinetic_energy_and_motion": "Ba 83%"}, {"frequency_cm-1": 108, "symmetry": "E", "allowed_in": "Raman and infrared", "gruneisen_parameter": 1.6, "slope_cm-1_per_GPa": 2.1, "kinetic_energy_and_motion": "Ba 49%, O 28%, Ge 17%"}, {"frequency_cm-1": 121, "symmetry": "E", "allowed_in": "Raman and infrared", "gruneisen_parameter": 0.7, "slope_cm-1_per_GPa": 1.0, "kinetic_energy_and_motion": "Ge 55%, Ba 22%, O 19%; shifts Ge₂O₇ groups"}, {"frequency_cm-1": 126, "symmetry": "B1", "allowed_in": "Raman", "gruneisen_parameter": 1.3, "slope_cm-1_per_GPa": 2.1, "kinetic_energy_and_motion": "O 56%, Ge 42%; turns Ge₂O₇ groups"}, {"frequency_cm-1": 129, "symmetry": "A2", "allowed_in": "neither Raman nor infrared", "gruneisen_parameter": 0.3, "slope_cm-1_per_GPa": 0.5, "kinetic_energy_and_motion": "O 48%, Ge 42%; turns Ge₂O₇ groups"}, {"frequency_cm-1": 136, "symmetry": "B2", "allowed_in": "Raman and infrared", "gruneisen_parameter": 1.9, "slope_cm-1_per_GPa": 3.2, "kinetic_energy_and_motion": "Ba 78%"}, {"frequency_cm-1": 150, "symmetry": "A1", "allowed_in": "Raman", "gruneisen_parameter": 1.3, "slope_cm-1_per_GPa": 2.4, "kinetic_energy_and_motion": "Ge 61%, O 35%; shifts Ge₂O₇ groups"}, {"frequency_cm-1": 159, "symmetry": "E", "allowed_in": "Raman and infrared", "gruneisen_parameter": 1.8, "slope_cm-1_per_GPa": 3.6, "kinetic_energy_and_motion": "Ba 41%, O 39%, Ge 19%"}, {"frequency_cm-1": 162, "symmetry": "B2", "allowed_in": "Raman and infrared", "gruneisen_parameter": 1.9, "slope_cm-1_per_GPa": 3.7, "kinetic_energy_and_motion": "Ba 67%, O 20%"}, {"frequency_cm-1": 162, "symmetry": "E", "allowed_in": "Raman and infrared", "gruneisen_parameter": 0.8, "slope_cm-1_per_GPa": 1.6, "kinetic_energy_and_motion": "O 67%, Ge 31%"}, {"frequency_cm-1": 178, "symmetry": "B1", "allowed_in": "Raman", "gruneisen_parameter": 0.26, "slope_cm-1_per_GPa": 0.6, "kinetic_energy_and_motion": "Mg 51%, O 41%"}, {"frequency_cm-1": 203, "symmetry": "E", "allowed_in": "Raman and infrared", "gruneisen_parameter": 0.89, "slope_cm-1_per_GPa": 2.2, "kinetic_energy_and_motion": "O 80%; turns Ge₂O₇ groups"}, {"frequency_cm-1": 203, "symmetry": "A1", "allowed_in": "Raman", "gruneisen_parameter": 1.86, "slope_cm-1_per_GPa": 4.7, "kinetic_energy_and_motion": "O 52%, Ge 33%; bends Ge₂O₇ groups"}, {"frequency_cm-1": 212, "symmetry": "A2", "allowed_in": "neither Raman nor infrared", "gruneisen_parameter": 0.99, "slope_cm-1_per_GPa": 2.6, "kinetic_energy_and_motion": "O 99%; bends Ge₂O₇ groups"}, {"frequency_cm-1": 220, "symmetry": "B2", "allowed_in": "Raman and infrared", "gruneisen_parameter": 0.72, "slope_cm-1_per_GPa": 2.0, "kinetic_energy_and_motion": "O 47%, Ge 27%, Mg 24%; bends Ge₂O₇ groups"}, {"frequency_cm-1": 230, "symmetry": "B2", "allowed_in": "Raman and infrared", "gruneisen_parameter": 0.5, "slope_cm-1_per_GPa": 1.4, "kinetic_energy_and_motion": "Ge 50%, O 27%, Mg 21%; bends Ge₂O₇ groups"}, {"frequency_cm-1": 241, "symmetry": "B1", "allowed_in": "Raman", "gruneisen_parameter": 0.63, "slope_cm-1_per_GPa": 1.9, "kinetic_energy_and_motion": "O 95%; bends Ge₂O₇ groups"}, {"frequency_cm-1": 246, "symmetry": "A1", "allowed_in": "Raman", "gruneisen_parameter": 0.76, "slope_cm-1_per_GPa": 2.3, "kinetic_energy_and_motion": "O 98%; bends Ge₂O₇ groups"}, {"frequency_cm-1": 253, "symmetry": "E", "allowed_in": "Raman and infrared", "gruneisen_parameter": 1.24, "slope_cm-1_per_GPa": 3.9, "kinetic_energy_and_motion": "O 85%; bends Ge₂O₇ groups"}, {"frequency_cm-1": 289, "symmetry": "E", "allowed_in": "Raman and infrared", "gruneisen_parameter": 0.64, "slope_cm-1_per_GPa": 2.3, "kinetic_energy_and_motion": "O 62%, Mg 30%; bends Ge₂O₇ groups"}, {"frequency_cm-1": 291, "symmetry": "B2", "allowed_in": "Raman and infrared", "gruneisen_parameter": 0.89, "slope_cm-1_per_GPa": 3.2, "kinetic_energy_and_motion": "O 82%; bends Ge₂O₇ groups"}, {"frequency_cm-1": 295, "symmetry": "A2", "allowed_in": "neither Raman nor infrared", "gruneisen_parameter": 0.29, "slope_cm-1_per_GPa": 1.1, "kinetic_energy_and_motion": "O 61%, Ge 38%; bends Ge₂O₇ groups"}, {"frequency_cm-1": 311, "symmetry": "B1", "allowed_in": "Raman", "gruneisen_parameter": 0.23, "slope_cm-1_per_GPa": 0.9, "kinetic_energy_and_motion": "O 71%, Ge 28%; bends Ge₂O₇ groups"}, {"frequency_cm-1": 314, "symmetry": "E", "allowed_in": "Raman and infrared", "gruneisen_parameter": 0.35, "slope_cm-1_per_GPa": 1.3, "kinetic_energy_and_motion": "O 79%, Ge 17%; bends Ge₂O₇ groups"}, {"frequency_cm-1": 340, "symmetry": "E", "allowed_in": "Raman and infrared", "gruneisen_parameter": 0.34, "slope_cm-1_per_GPa": 1.4, "kinetic_energy_and_motion": "O 53%, Mg 41%; bends Ge₂O₇ groups"}, {"frequency_cm-1": 361, "symmetry": "A1", "allowed_in": "Raman", "gruneisen_parameter": 0.35, "slope_cm-1_per_GPa": 1.6, "kinetic_energy_and_motion": "O 65%, Ge 34%; bends Ge₂O₇ groups"}, {"frequency_cm-1": 408, "symmetry": "E", "allowed_in": "Raman and infrared", "gruneisen_parameter": 0.6, "slope_cm-1_per_GPa": 3.0, "kinetic_energy_and_motion": "O 92%; bends Ge₂O₇ groups"}, {"frequency_cm-1": 417, "symmetry": "B2", "allowed_in": "Raman and infrared", "gruneisen_parameter": 0.69, "slope_cm-1_per_GPa": 3.5, "kinetic_energy_and_motion": "O 88%; bends Ge₂O₇ groups"}, {"frequency_cm-1": 418, "symmetry": "A2", "allowed_in": "neither Raman nor infrared", "gruneisen_parameter": 1.17, "slope_cm-1_per_GPa": 6.0, "kinetic_energy_and_motion": "O 99%; bends Ge₂O₇ groups"}, {"frequency_cm-1": 436, "symmetry": "A1", "allowed_in": "Raman", "gruneisen_parameter": 0.96, "slope_cm-1_per_GPa": 5.2, "kinetic_energy_and_motion": "O 83%, Ge 17%"}, {"frequency_cm-1": 457, "symmetry": "B1", "allowed_in": "Raman", "gruneisen_parameter": 1.64, "slope_cm-1_per_GPa": 9.3, "kinetic_energy_and_motion": "O 52%, Mg 46%; stretches Mg–O"}, {"frequency_cm-1": 476, "symmetry": "E", "allowed_in": "Raman and infrared", "gruneisen_parameter": 1.53, "slope_cm-1_per_GPa": 9.0, "kinetic_energy_and_motion": "Mg 49%, O 41%; stretches Mg–O"}, {"frequency_cm-1": 477, "symmetry": "B2", "allowed_in": "Raman and infrared", "gruneisen_parameter": 0.75, "slope_cm-1_per_GPa": 4.4, "kinetic_energy_and_motion": "O 66%, Ge 30%; stretches Ge–O symmetrically"}, {"frequency_cm-1": 495, "symmetry": "A1", "allowed_in": "Raman", "gruneisen_parameter": 0.64, "slope_cm-1_per_GPa": 3.9, "kinetic_energy_and_motion": "O 79%, Ge 21%"}, {"frequency_cm-1": 502, "symmetry": "E", "allowed_in": "Raman and infrared", "gruneisen_parameter": 1.22, "slope_cm-1_per_GPa": 7.6, "kinetic_energy_and_motion": "O 54%, Mg 36%; stretches Mg–O"}, {"frequency_cm-1": 502, "symmetry": "B2", "allowed_in": "Raman and infrared", "gruneisen_parameter": 0.99, "slope_cm-1_per_GPa": 6.1, "kinetic_energy_and_motion": "O 64%, Mg 24%; bends Ge₂O₇ groups"}, {"frequency_cm-1": 709, "symmetry": "E", "allowed_in": "Raman and infrared", "gruneisen_parameter": 0.72, "slope_cm-1_per_GPa": 6.3, "kinetic_energy_and_motion": "O 91%; stretches Ge–O"}, {"frequency_cm-1": 719, "symmetry": "E", "allowed_in": "Raman and infrared", "gruneisen_parameter": 0.59, "slope_cm-1_per_GPa": 5.3, "kinetic_energy_and_motion": "O 82%, Ge 17%; stretches Ge–O antisymmetrically"}, {"frequency_cm-1": 724, "symmetry": "B1", "allowed_in": "Raman", "gruneisen_parameter": 0.61, "slope_cm-1_per_GPa": 5.5, "kinetic_energy_and_motion": "O 84%, Ge 16%; stretches Ge–O antisymmetrically"}, {"frequency_cm-1": 756, "symmetry": "E", "allowed_in": "Raman and infrared", "gruneisen_parameter": 0.63, "slope_cm-1_per_GPa": 5.9, "kinetic_energy_and_motion": "O 81%, Ge 19%; stretches Ge–O antisymmetrically"}, {"frequency_cm-1": 759, "symmetry": "B2", "allowed_in": "Raman and infrared", "gruneisen_parameter": 0.59, "slope_cm-1_per_GPa": 5.5, "kinetic_energy_and_motion": "O 82%, Ge 17%; stretches Ge–O"}, {"frequency_cm-1": 765, "symmetry": "A1", "allowed_in": "Raman", "gruneisen_parameter": 0.52, "slope_cm-1_per_GPa": 4.9, "kinetic_energy_and_motion": "O 93%; stretches Ge–O"}, {"frequency_cm-1": 771, "symmetry": "B2", "allowed_in": "Raman and infrared", "gruneisen_parameter": 0.56, "slope_cm-1_per_GPa": 5.3, "kinetic_energy_and_motion": "O 92%; stretches Ge–O"}, {"frequency_cm-1": 774, "symmetry": "A1", "allowed_in": "Raman", "gruneisen_parameter": 0.58, "slope_cm-1_per_GPa": 5.5, "kinetic_energy_and_motion": "O 85%, Ge 15%; stretches Ge–O antisymmetrically"}, {"frequency_cm-1": 774, "symmetry": "A2", "allowed_in": "neither Raman nor infrared", "gruneisen_parameter": 0.51, "slope_cm-1_per_GPa": 4.9, "kinetic_energy_and_motion": "O 83%, Ge 17%; stretches Ge–O antisymmetrically"}, {"frequency_cm-1": 846, "symmetry": "E", "allowed_in": "Raman and infrared", "gruneisen_parameter": 0.89, "slope_cm-1_per_GPa": 9.2, "kinetic_energy_and_motion": "O 95%; stretches Ge–O antisymmetrically"}], "bulk_modulus_GPa": 81, "percent_change_of_axes_for_1_percent_of_volume": {"a": 0.32, "c": 0.36}}, "structure": {"cell": {"a": 8.388, "c": 5.562}, "sites": [["Ba", "4e", 0.1651, 0.6651, 0.4911], ["Mg", "2a", 0, 0, 0], ["Ge", "4e", 0.3589, 0.8589, 0.0421], ["O", "2c", 0, 0.5, 0.8394], ["O", "4e", 0.3612, 0.8612, 0.7315], ["O", "8f", 0.0792, 0.1829, 0.8142]], "relaxed_in": "r²SCAN", "starting_structure": "a calculated one from the Materials Project"}, "ground_state": {"method": "r²SCAN", "program": "dft", "energy_above_hull_meV_per_atom": 0, "magnetic_order": "none"}, "notes_on_the_results": {"notes": ["A separate calculation of its harmonic spectrum, by frozen waves, found no imaginary mode at its own wavevectors."]}, "run_times": {"this_property": ["r²SCAN relaxation in a fixed cell, 5 runs (24 atoms, 175 k-points): from 24 s (1 step) to 42 s (4 steps) on 16 vCPUs (AMD EPYC), summing to 2.7 min.", "r²SCAN DFPT Γ-point phonons with their ground state, 3 runs (24 atoms, 24 k-points): 46 to 59 s each on 16 vCPUs (AMD EPYC), summing to 2.6 min.", "Together these used 85 vCPU-minutes."]}}